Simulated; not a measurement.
{"formula": "AgSb(PO4)2", "space_group": "P-3", "property": "band gap", "method": {"name": "HSE06, without phonons or spin–orbit coupling, but for the values that name the coupling", "program": "dft"}, "notes": ["The change that spin–orbit coupling makes to the gap is from HSE06 made self-consistent with it."], "structure": {"cell": {"a": 4.737, "c": 7.79}, "sites": [["Ag", "1a", 0, 0, 0], ["Sb", "1b", 0, 0, 0.5], ["P", "2d", "1/3", "2/3", 0.2721], ["O", "2d", "1/3", "2/3", 0.0821], ["O", "6g", 0.0422, 0.3488, 0.348]], "relaxed_in": "r²SCAN", "starting_structure": "a calculated one from the Alexandria database"}, "values": {"band_gap_eV": 4.15, "gap_type": "direct", "valence_top_at": "Γ", "conduction_bottom_at": "Γ", "least_direct_gap_eV": 4.15, "band_gap_with_spin_orbit_eV": 4.02, "least_direct_gap_with_spin_orbit_eV": 4.02}, "ground_state": {"method": "r²SCAN", "program": "dft", "energy_above_hull_meV_per_atom": 28, "band_gap_eV": 2.81, "band_gap_with_spin_orbit_eV": 2.67, "magnetic_order": "none"}, "notes_on_the_results": {"on_the_method": {"known_error": "In our tests on crystals other than halides to which it gave 4 to 6 eV, HSE06 missed 14 measured band gaps by 0.4 eV on average, nearly always too narrow, and 28 edges of absorption by as much, either way."}}, "run_times": {"this_property": ["HSE06 single point with band energies (12 atoms, 75 k-points, bands at 3 k-points): 15 s on 16 vCPUs (AMD EPYC).", "HSE06 single point (12 atoms, 24 k-points): 9 s on 16 vCPUs (AMD EPYC).", "HSE06+SOC single point (12 atoms, 24 k-points): 30 s on 16 vCPUs (AMD EPYC).", "Together these used 14 vCPU-minutes."]}}